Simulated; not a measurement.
{"formula": "C4H4Li2O6", "space_group": "C222_1", "property": "electronic permittivity and Born charges", "method": {"name": "HSE06 perturbation theory, with the ions held, on the structure from r²SCAN+rVV10", "program": "dft", "known_error": "In our tests of HSE06 on 19 crystals without moments, the electronic permittivity was typically 2% from the measured one, and at worst 35% too low, but no tested crystal was molecular or hydrogen-bonded."}, "notes": ["The indices and the reflectance, at normal incidence, hold well below the gap and above the vibrations, and the polarisability is by Clausius and Mossotti's relation. A single permittivity is a mean over directions, and the single index and the reflectance follow from the mean electronic permittivity. The principal indices are listed lowest first, and the birefringence is their spread.", "Tensors have x along a and y in the plane of a and b, and a Born tensor is that of the atom at its site's listed position, with a row for each direction of the field. An element's sites are numbered in the structure's order.", "The structure's stability wasn't tested in HSE06.", "The remaining notes are on the crystal's structure and ground state.", "Another structure of this formula may hold other molecules, as an isomer does, and then isn't a form of the same compound.", "The gap in r²SCAN+rVV10 is typically 20 to 30% too narrow, by our tests."], "caution": "The crystal's structure or ground state is in some doubt; see the notes after the results.", "structure": {"cell": {"a": 5.544, "b": 9.076, "c": 11.794}, "sites": [["Li", "8c", 0.0937, 0.2062, 0.0679], ["H", "8c", 0.0799, 0.4174, 0.8399], ["H", "8c", 0.1355, 0.077, 0.6475], ["C", "8c", 0.027, 0.4709, 0.1852], ["C", "8c", 0.2056, 0.4296, 0.3763], ["O", "8c", 0.119, 0.0163, 0.1345], ["O", "8c", 0.2097, 0.3113, 0.4321], ["O", "8c", 0.21, 0.369, 0.1556]], "relaxed_in": "r²SCAN+rVV10", "starting_structure": "a measured one from the Crystallography Open Database"}, "values": {"electronic_permittivity": 2.31, "refractive_index": 1.52, "principal_refractive_indices": [1.48, 1.505, 1.571], "birefringence": 0.091, "reflectance_below_the_gap": 0.042, "electronic_polarisability_Å3_per_formula_unit": 10.8, "electronic_permittivity_tensor": [[2.47, 0, 0], [0, 2.27, 0], [0, 0, 2.19]], "born_charges_e": [{"site": "Li", "mean": 1.07, "tensor": [[0.91, -0.18, -0.02], [-0.21, 1.25, 0.03], [-0.13, 0.11, 1.05]]}, {"site": "H1", "mean": 0.03, "tensor": [[0.03, -0.09, -0.04], [-0.02, 0.02, 0.01], [-0.02, 0.02, 0.05]]}, {"site": "H2", "mean": 0.69, "tensor": [[1.39, 0.56, 0.19], [0.18, 0.29, 0.07], [0.17, 0.09, 0.38]]}, {"site": "C1", "mean": 0.41, "tensor": [[0.55, -0.59, -0.32], [-0.36, 0.4, 0.05], [-0.4, 0.03, 0.29]]}, {"site": "C2", "mean": 1.6, "tensor": [[1.83, 0.73, 0.11], [0.58, 1.9, -0.74], [0.44, -0.93, 1.07]]}, {"site": "O1", "mean": -1.4, "tensor": [[-2.05, 0.36, 0.06], [0.66, -1.37, 0.02], [0.09, -0.11, -0.78]]}, {"site": "O2", "mean": -1.31, "tensor": [[-0.99, -0.26, 0.03], [0.03, -1.7, 0.56], [-0.25, 0.74, -1.22]]}, {"site": "O3", "mean": -1.1, "tensor": [[-1.68, 0.1, 0.24], [0.22, -0.79, -0.14], [0.23, -0.18, -0.84]]}]}, "ground_state": {"method": "r²SCAN+rVV10", "program": "dft", "energy_above_hull_meV_per_atom": 134, "magnetic_order": "none"}, "notes_on_the_results": {"notes": ["The remaining notes are on the crystal's structure and ground state.", "Another structure of this formula, a measured one (COD 4508049) in space group P2_1/c, lies 10 meV per atom below the crystal."]}, "run_times": {"this_property": ["HSE06 single point (32 atoms, 8 k-points): 7 s on 16 vCPUs (AMD EPYC).", "HSE06 DFPT permittivity and Born charges with their ground state (32 atoms, 8 k-points, further k-points of its own for the field's response): 35 s on 16 vCPUs (Intel Xeon).", "Together these used 11 vCPU-minutes."]}}